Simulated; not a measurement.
{"formula": "CaY2ScSe4", "space_group": "P2/m", "property": "plasma frequency and Fermi velocity", "method": {"name": "r²SCAN", "program": "The DFT code and BoltzTraP2 26.3.1", "known_error": "In our tests on 28 metals, its plasma frequencies missed the measured ones by 13% in the median and were mostly too high, most of all in the magnets Fe and FeSn, at 1.7 and 2.6 times the measured."}, "notes": ["BoltzTraP2 interpolated the bands from 2194 irreducible k-points. The sums over the Fermi surface are at 300 K, without spin–orbit coupling. The plasma frequency is Drude's, unscreened. All electrons are taken to have one mean free path λ, which isn't calculated. Correlations that make electrons heavier are left out."], "values": {"plasma_frequency_eV": 4.39, "rms_fermi_velocity_1e5_m_per_s": 6.09, "resistivity_times_mean_free_path_1e-16_ohm_m2": 16.7, "lowest_plasma_frequency_eV": 4.17, "highest_plasma_frequency_eV": 4.58, "resistivity_times_mean_free_path_along_best_axis_1e-16_ohm_m2": 15.6, "resistivity_times_mean_free_path_along_worst_axis_1e-16_ohm_m2": 18.1}, "structure": {"cell": {"a": 7.005, "b": 4.034, "c": 7.01, "beta": 109.29}, "sites": [["Ca", "1a", 0, 0, 0], ["Y", "1f", 0, 0.5, 0.5], ["Y", "1g", 0.5, 0, 0.5], ["Sc", "1e", 0.5, 0.5, 0], ["Se", "2m", 0.2597, 0, 0.7596], ["Se", "2n", 0.2556, 0.5, 0.2461]], "relaxed_in": "r²SCAN", "starting_structure": "a calculated one from the Alexandria database"}, "ground_state": {"method": "r²SCAN", "program": "dft", "energy_above_hull_meV_per_atom": 41, "magnetic_order": "none"}, "notes_on_the_results": {"notes": ["The plasma frequency is 4.58 eV along b, 4.41 at 8° from c and 4.17 at 8° from the normal to the bc plane, with a root mean square of 4.39. On their own k-mesh, these sums have 0.47 states per eV and atom at the Fermi level.", "The resistivity times λ is 15.6 × 10⁻¹⁶ Ω m² along b, 16.6 at 4° from c and 18.1 at 4° from the normal to the bc plane, with a harmonic mean of 16.7."]}, "run_times": {"this_property": ["r²SCAN single point with band energies, 7 runs (8 atoms, 240 k-points): from 10 s (bands at 113 k-points) to 49 s (bands at 2,194 k-points) on 16 vCPUs (AMD EPYC), summing to 2.5 min.", "BoltzTraP2, band interpolation and Boltzmann transport, 4 runs (8 atoms): from 4 s (4 bands, 113 irreducible k-points) to 18 s (5 bands, 2,194 irreducible k-points) on 4 vCPUs (AMD EPYC), summing to 32 s.", "Together these used 43 vCPU-minutes."]}}